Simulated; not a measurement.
{"formula": "Ac3Ta2N5S2", "space_group": "I4/mmm", "property": "refractive index and optical absorption", "method": {"name": "r²SCAN by independent particles, moved to HSE06's gap, without excitons, local fields, phonons or spin–orbit coupling", "program": "dft", "known_error": "In our tests on 54 crystals with direct gaps over 1.2 eV, it missed the refractive index measured below the gap by 3% on average, while Abbe numbers were about a quarter too high, and absorption near the edge was often only half the measured."}, "notes": ["The onsets share the error of HSE06's gap. In our tests on 150 semiconductors to which it gave 1 to 4 eV, HSE06 missed the measured gap by 0.3 eV on average, and was up to about 1 eV too narrow in ionic ones."], "caution": "Some of these results are doubtful; see the notes after them.", "structure": {"cell": {"a": 4.163, "c": 23.777}, "sites": [["Ac", "2a", 0, 0, 0], ["Ac", "4e", 0, 0, 0.1662], ["Ta", "4e", 0, 0, 0.4176], ["N", "2b", 0, 0, 0.5], ["N", "8g", 0, 0.5, 0.0901], ["S", "4e", 0, 0, 0.2998]], "relaxed_in": "r²SCAN", "starting_structure": "a calculated one from the Alexandria database"}, "values": {"refractive_index_at_long_wavelengths": 2.96, "electronic_permittivity": 8.74, "refractive_index_at_589_nm": 3.19, "refractive_index_at_589_nm_by_polarisation": {"across c": 3.3, "along c": 3.01}, "birefringence_at_long_wavelengths": 0.313, "birefringence_at_589_nm": 0.284, "abbe_number": null, "onset_of_direct_absorption_at_1_per_μm_eV": 1.34, "onset_above_band_gap_eV": 0.23, "onset_of_direct_absorption_at_10_per_μm_eV": 2.08, "direct_absorption_at_589_nm_per_μm": 10, "efficiency_of_an_ideal_solar_cell_0.5_μm_thick_by_direct_absorption_percent": 25.6}, "ground_state": {"method": "r²SCAN", "program": "dft", "energy_above_hull_meV_per_atom": 0, "magnetic_order": "none"}, "notes_on_the_results": {"notes": ["Every transition is moved up by 0.50 eV, which makes the least direct gap 1.34 eV, as in HSE06. The band gap in HSE06 is 1.11 eV, and without phonons nothing is absorbed between the two.", "The transition across r²SCAN's least direct gap, at Γ, is allowed: its Kane energy 2|p|²/m is 2.50 eV, as a mean over polarisations (3.7 across c and 0.00 along c). That is summed over the 2 transitions within about 0.03 eV of the lowest.", "Some polarisation reaches 1 per μm at 1.34 eV, and at 2.08 eV all of them do, a spread of 0.74 eV. By axis, it is first reached at 1.34 eV across c and 2.08 eV along c.", "Up to 8 eV, the mean ε₂, smoothed by 0.1 eV, has peaks of 5.2 at 3.0 eV and 9.4 at 5.0 eV.", "Light of 589 nm lies above the direct gap, so the index there is the real part of a complex one, which we haven't tested and which can change fast with the wavelength. The mean index doesn't rise from 656 nm to 486, where it is 3.26 and 3.14, so it has no Abbe number.", "Sunlight (AM1.5G) offers 44.1 mA/cm² above the band gap of 1.11 eV, of which a film 500 nm thick on a mirror, with no reflection at its front, absorbs 34.4 by direct transitions. With only the radiative loss of a perfect absorber with that gap, a film's efficiency would be 25.6%.", "Spin–orbit coupling, which is left out, narrows the least direct gap by 0.18 eV, and may move the onsets by as much.", "The remaining notes are on the crystal's structure and ground state.", "At its size, the gap in r²SCAN is typically 20 to 40% too narrow, by our tests, and can be under half the real one."]}, "run_times": {"this_property": ["HSE06 single point with band energies (12 atoms, 147 k-points, bands at 3 k-points): 46 s on 32 vCPUs (Intel Xeon).", "HSE06 single point (12 atoms, 147 k-points): 48 s on 16 vCPUs (Intel Xeon).", "r²SCAN single point with independent-particle optics, 2 runs (12 atoms, 144 k-points): 30 s (1 k-point for the optics, 63 empty bands) and 6.8 min (88 empty bands, k·p interpolation between the k-points) on 4 vCPUs (Intel Xeon).", "Together these used 66 vCPU-minutes."]}}